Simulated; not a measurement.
{"material": "amorphous Si₉₃Al₇ oxide", "family": "silicate glasses and oxynitrides", "design": {"base": "Si", "second": "Al", "second_percent": 7, "third": null, "third_percent": 0, "fourth": null, "fourth_percent": 0, "nitrogen": 0}, "nominal_atomic_percent": {"Al": 2.36, "O": 66.27, "Si": 31.37}, "method": "One cell of this glass, which learned potentials quenched from the melt and DFT then relaxed. One cell's values scatter about the glass's. Springs kept the hot anions from pairing. So fast a quench leaves more disorder than a real glass has, and the composition may really crystallise or unmix. VASP then calculated the cells in r²SCAN+rVV10 at one k-point, without spin. A cell counts as relaxed if no force is over 0.15 eV/Å. A learned potential proposes how the ions follow a strain or a field, and directions in which it slides are pinned. That can leave one cell's modulus a fifth too high. The moduli are Voigt's averages, an upper bound. Neighbours are counted within 1.32 times the cation's usual distance to its three nearest anions, and their means are over the cations. The mean bond length averages each kind of bond's median. The formation energy is from the elements' crystals and molecules, whose runs had their own cutoff and k-meshes, with no correction. The electrons' responses are plain r²SCAN's. The spectrum is of independent electrons on a finer mesh, with the empty bands raised by HSE06's shift. Tauc's line is fitted where α is 30,000 to 200,000 per cm, and no gap is given where it ends well below the cells' lowest transitions. The index is at 633 nm, from ε∞ in a finite field, with that spectrum's dispersion.", "check_against_measurements": {"summary": "Against measurements on dense films and bulk glasses of oxides and oxynitrides, this method's mean error, and its root-mean-square error in a change, were: density 1% low and 5% (45 cases); Young's modulus 18% low and 21% (29 cases); index 1% high and 3% (34 cases); dielectric constant κ 3% low and 37% (76 cases); Tauc gap 13% low and 23% (31 cases, and 1 with no value). Over amorphous materials of all sorts, they were 1% high and 2% for 50 bond lengths, and 1% high and 13% for 53 coordination numbers. No formation energy or thermal conductivity was compared.", "properties": {"density": {"bar": "met", "least_change_taken_as_resolved": "12%"}, "Young's modulus": {"bar": "missed, with an error in a change of 21% (23% among films), against a bar of 11% and 64% for predicting no change", "least_change_taken_as_resolved": "26%"}, "refractive index": {"bar": "missed, with an error in a change of 4.1% among films, against a bar of 3.5% and 19% for predicting no change", "least_change_taken_as_resolved": "7%"}, "dielectric constant κ": {"bar": "missed, with an error in a change of 37% (45% among films), against a bar of 15% and 90% for predicting no change", "least_change_taken_as_resolved": "57%"}, "Tauc gap": {"bar": "missed, with an error in a change of 23%, against a bar of 9% and 39% for predicting no change", "least_change_taken_as_resolved": "26%"}, "mean bond length": {"bar": "missed, with an error in a change of 2.7% among films, against a bar of 2% and 22% for predicting no change", "least_change_taken_as_resolved": "4%"}, "mean coordination number": {"bar": "missed, with an error in a change of 13% (15% among films), against a bar of 10% and 69% for predicting no change", "least_change_taken_as_resolved": "17%"}}}, "atoms_in_the_cell": {"Al": 2, "O": 67, "Si": 32}, "density_g_per_cm3": 2.219, "youngs_modulus_gpa": 72.852, "mean_coordination": 4.0, "mean_bond_length_angstrom": 1.624, "formation_energy_ev_per_atom": -2.986, "bulk_modulus_gpa": 44.856, "shear_modulus_gpa": 29.631, "failures": [], "structure_from_the_learned_potential": {"cubic_cell_side_angstrom": 11.498, "positions_angstrom": {"Al": [[8.149, 11.471, 4.84], [2.846, 1.608, 11.411]], "O": [[1.611, 1.512, 4.532], [5.823, 3.576, 4.39], [6.469, 11.082, 4.603], [7.057, 6.286, 6.776], [5.072, 9.078, 8.585], [1.74, 7.335, 3.264], [6.579, 8.658, 1.76], [7.079, 7.492, 9.683], [8.393, 10.668, 1.774], [5.813, 2.001, 8.916], [7.682, 3.184, 2.496], [6.551, 3.036, 11.158], [4.58, 1.273, 11.229], [1.539, 9.398, 0.844], [10.968, 8.251, 4.378], [9.54, 1.598, 1.437], [1.807, 10.826, 3.046], [7.858, 9.805, 9.373], [3.122, 5.246, 2.406], [2.619, 7.12, 0.724], [3.355, 3.328, 5.3], [5.309, 3.844, 1.856], [2.742, 8.712, 10.021], [9.111, 0.648, 8.808], [7.809, 3.796, 7.241], [6.38, 5.721, 11.467], [4.847, 10.38, 2.648], [2.329, 1.98, 9.78], [3.842, 0.182, 4.567], [0.594, 9.129, 7.381], [5.239, 4.423, 6.76], [8.354, 0.681, 6.396], [9.778, 4.537, 5.696], [2.711, 2.792, 1.264], [8.319, 7.628, 4.875], [3.798, 0.637, 7.968], [9.155, 10.09, 4.598], [11.078, 10.93, 1.689], [1.82, 0.416, 0.576], [9.856, 5.064, 8.302], [1.27, 7.034, 5.801], [8.574, 8.618, 0.119], [1.413, 11.419, 8.327], [4.157, 4.48, 11.417], [9.705, 7.509, 9.6], [4.553, 6.833, 9.687], [4.279, 7.703, 2.679], [4.262, 9.138, 0.506], [7.258, 8.843, 7.02], [0.71, 3.746, 5.269], [1.658, 10.714, 5.706], [10.826, 11.462, 6.854], [5.413, 1.852, 6.313], [6.361, 5.067, 9.001], [0.363, 6.755, 8.241], [7.077, 0.503, 10.628], [9.096, 8.279, 2.577], [5.578, 1.411, 2.913], [9.557, 11.164, 11.072], [11.304, 5.72, 3.914], [10.108, 2.509, 7.354], [2.883, 7.691, 7.718], [6.247, 11.21, 7.776], [1.86, 2.233, 7.143], [10.239, 3.397, 3.334], [8.723, 1.275, 3.876], [9.483, 7.375, 7.105]], "Si": [[2.926, 6.866, 2.3], [9.425, 3.953, 7.162], [8.411, 11.39, 9.986], [0.564, 7.08, 4.343], [3.559, 4.085, 1.398], [8.022, 7.52, 6.432], [4.911, 3.262, 5.694], [0.739, 10.704, 7.045], [2.336, 1.255, 8.37], [1.2, 10.835, 1.535], [1.879, 2.697, 5.594], [9.092, 2.362, 2.819], [3.813, 8.099, 8.976], [6.041, 6.3, 9.968], [8.121, 9.075, 1.603], [5.227, 0.01, 3.733], [9.612, 0.947, 7.29], [5.741, 4.267, 0.249], [6.18, 2.891, 2.989], [10.256, 6.64, 8.316], [6.628, 4.872, 7.422], [9.673, 0.004, 1.172], [2.754, 8.637, 0.134], [5.009, 8.969, 1.936], [6.492, 9.686, 8.132], [5.927, 1.661, 10.499], [2.231, 0.026, 4.428], [10.88, 4.293, 4.525], [1.304, 7.684, 7.277], [8.4, 8.289, 10.097], [9.409, 8.61, 4.134], [5.317, 1.048, 7.705]]}}, "structure_relaxed_by_dft": {"cubic_cell_side_angstrom": 11.485, "positions_angstrom": {"Al": [[8.132, 11.459, 4.833], [2.85, 1.592, 11.413]], "O": [[1.588, 1.502, 4.544], [5.813, 3.581, 4.384], [6.456, 11.064, 4.604], [7.06, 6.275, 6.774], [5.071, 9.072, 8.562], [1.736, 7.326, 3.245], [6.574, 8.645, 1.776], [7.076, 7.485, 9.661], [8.37, 10.67, 1.766], [5.8, 2.003, 8.91], [7.674, 3.191, 2.483], [6.56, 3.028, 11.146], [4.581, 1.267, 11.234], [1.544, 9.376, 0.857], [10.967, 8.256, 4.372], [9.535, 1.602, 1.432], [1.791, 10.798, 3.061], [7.857, 9.796, 9.348], [3.13, 5.239, 2.392], [2.627, 7.107, 0.707], [3.34, 3.325, 5.288], [5.301, 3.833, 1.848], [2.738, 8.728, 9.999], [9.107, 0.655, 8.796], [7.786, 3.777, 7.235], [6.37, 5.721, 11.464], [4.834, 10.375, 2.638], [2.337, 1.97, 9.784], [3.833, 0.191, 4.561], [0.588, 9.104, 7.38], [5.218, 4.427, 6.757], [8.34, 0.686, 6.385], [9.751, 4.542, 5.692], [2.711, 2.776, 1.274], [8.324, 7.612, 4.857], [3.79, 0.626, 7.961], [9.138, 10.084, 4.589], [11.057, 10.909, 1.697], [1.822, 0.404, 0.591], [9.826, 5.053, 8.299], [1.271, 7.02, 5.788], [8.544, 8.62, 0.111], [1.399, 11.405, 8.328], [4.157, 4.458, 11.388], [9.704, 7.504, 9.59], [4.546, 6.843, 9.693], [4.271, 7.699, 2.674], [4.267, 9.124, 0.494], [7.264, 8.835, 6.999], [0.694, 3.744, 5.28], [1.673, 10.693, 5.721], [10.811, 11.439, 6.838], [5.398, 1.856, 6.302], [6.343, 5.063, 8.997], [0.373, 6.723, 8.229], [7.067, 0.488, 10.61], [9.106, 8.284, 2.562], [5.572, 1.414, 2.911], [9.551, 11.15, 11.056], [11.288, 5.719, 3.909], [10.102, 2.507, 7.336], [2.886, 7.683, 7.702], [6.246, 11.205, 7.761], [1.859, 2.233, 7.146], [10.229, 3.389, 3.338], [8.691, 1.275, 3.861], [9.487, 7.364, 7.092]], "Si": [[2.925, 6.856, 2.286], [9.401, 3.946, 7.156], [8.407, 11.377, 9.969], [0.568, 7.078, 4.33], [3.557, 4.074, 1.387], [8.023, 7.507, 6.416], [4.897, 3.268, 5.686], [0.736, 10.679, 7.046], [2.332, 1.249, 8.371], [1.192, 10.81, 1.546], [1.866, 2.696, 5.597], [9.078, 2.364, 2.811], [3.811, 8.1, 8.961], [6.033, 6.299, 9.962], [8.111, 9.072, 1.601], [5.218, 0.014, 3.727], [9.603, 0.947, 7.276], [5.744, 4.258, 0.244], [6.175, 2.895, 2.986], [10.251, 6.623, 8.309], [6.613, 4.865, 7.418], [9.66, 0.006, 1.169], [2.754, 8.629, 0.125], [5.005, 8.963, 1.932], [6.491, 9.679, 8.104], [5.923, 1.653, 10.492], [2.224, 0.02, 4.435], [10.858, 4.297, 4.527], [1.307, 7.661, 7.268], [8.395, 8.283, 10.077], [9.409, 8.607, 4.124], [5.307, 1.051, 7.696]]}}, "run_times": ["melt and quench on the learned potential PET-MAD-S 1.6 (with VASP's single points, to correct its pressure), 6 runs (98 to 101 atoms): 4,573 to 7,019 s each on 4 vCPUs (AMD EPYC).", "r²SCAN+rVV10 relaxation in VASP, 6 runs (98 to 101 atoms): 194 to 429 s each on 16 vCPUs (AMD EPYC, Intel Xeon).", "r²SCAN response to a field in VASP, 4 runs (98 to 101 atoms): 795 to 1,609 s each on 16 vCPUs (AMD EPYC).", "r²SCAN+rVV10 force constants in VASP, 4 runs (98 to 101 atoms): 431 to 676 s each on 16 vCPUs (AMD EPYC, Intel Xeon).", "r²SCAN+rVV10 elastic constants in VASP, 6 runs (98 to 101 atoms): 704 to 1,877 s each on 16 vCPUs (AMD EPYC).", "HSE06 levels in VASP, 4 runs (98 to 101 atoms): 101 to 194 s each on 16 vCPUs (AMD EPYC, Intel Xeon).", "r²SCAN optical spectrum in VASP, 4 runs (98 to 101 atoms): 331 to 702 s each on 16 vCPUs (AMD EPYC, Intel Xeon).", "r²SCAN response to a field in VASP (again, by damped steps, as the Born charges had missed their sum rule), 3 runs (98 to 100 atoms): 1,915 to 2,421 s each on 16 vCPUs (AMD EPYC)."]}